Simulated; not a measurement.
{"material": "amorphous AlSmO₃ on GaN", "family": "amorphous insulators on GaN and silicon carbide", "design": {"channel": "GaN", "host": "Al", "guest": "Sm", "share": 0.5, "nitrogen": 0}, "what": "one periodic stack of amorphous AlSmO₃ and GaN(0001), with two interfaces", "formula": "Al23Ga120Sm23H18N120O78", "method": "Quenched from the melt with the learned potential PET-MAD, and partly relaxed in r²SCAN (our DFT code) with the channel's inner planes held. The barriers use this stack's line-up, HSE06 edges for the channel, and dielectric-dependent PBE0 edges for the vibrating glass. The channel is two mirrored halves, whose backs are capped with hydrogen and face each other across a gap.", "check_against_measurements": {"summary": "Barriers for holes were compared with 18 photoemission values from three groups, mostly of simple oxides on GaN. A change of insulator within one group's values was 0.63 eV off, against 1.03 eV for predicting no change, but among the metal oxides alone it was hardly better than predicting no change. Barriers for electrons failed the same check (1.6 eV off, no better than no change), and oxynitrides, the interface's own dipole and the other properties are unchecked.", "properties": {"barrier for holes": {"bar": "missed, with an error in a change of 0.63 eV, where 0.5 was allowed and predicting no change gives 1.03", "least_change_taken_as_resolved": "0.65 eV"}}, "failed": {"barrier for electrons": "an error in a change of 1.63 eV, against a bar of 0.50 and 1.60 for predicting no change"}}, "known_limit": "Against 12 measured cases on GaN and SiC, ten of this method's conduction edges were within about 0.8 eV, as often high as low. MgO's was about 3 eV too low, and that of an oxide of Al and Ti 1.5 eV too high. So a change in the barrier for electrons between insulators was no better than predicting none. Where our DFT code holds a lanthanide's 4f shell in the core, it uses pslibrary's PAW files with an added f projector. That projector was set by agreement with VASP, so a repeat in VASP isn't wholly independent.", "caveats": ["The learned potential treated Sm as Y. DFT has Sm with its 4f shell in the core, so the edges leave out any 4f levels.", "By our own rule, a cell is partly crystallised if its cations' strongest Bragg peak is over half a perfect crystal's. Glassy ones have 0.15 to 0.4 of it, and some lie between.", "The hybrid's gaps of these glasses can miss those of real films by about 2 eV either way. Silica's is 9.9 eV against a measured 8.9 (Afanas'ev and Stesmans, 2000), and MgO's barriers on GaN are 2.3 eV for holes and 0.1 for electrons, against a measured 1.2 and 2.8 (Supardan and colleagues, 2019)."], "against_photoemission": "This very pair wasn't compared. In the check's Al₂O₃ on GaN, the insulator's conduction edge over the channel's valence edge is 0.13 eV above the median of 3 series of measurements (whose values span 0.8 eV), and the barrier for holes is within 0.1 eV of the median of 2 series of measurements (whose values span 0.8 eV). In the check's Al₀.₆₄Ti₀.₃₆O₁.₆₈ on GaN, the insulator's conduction edge over the channel's valence edge is 1.55 eV above one group's measured value, and the barrier for holes is 0.66 eV above one group's measured value. This design may miss by another amount.", "quench_ps": 13.8, "partly_crystallised": false, "strongest_bragg_peak_of_the_cations": 0.406, "barriers_ev": {"electrons": 1.633, "holes": 1.441}, "r2scan_gap_at_one_k_point_ev": 2.29, "largest_force_left_ev_angstrom": 0.121, "structure_from_learned_potential": {"lattice_angstrom": [[9.567, 5.524, 0.0], [-9.567, 5.524, 0.0], [0.0, 0.0, 45.605]], "sites_fractional": [["Ga", 0.0097, 0.509, 0.6145], ["Ga", 0.1737, 0.8377, 0.6154], ["Ga", 0.0077, 0.0068, 0.6136], ["Ga", 0.177, 0.3382, 0.6144], ["Ga", 0.3467, 0.6769, 0.6176], ["Ga", 0.3399, 0.172, 0.6132], ["Ga", 0.5095, 0.5085, 0.6171], ["Ga", 0.6796, 0.8465, 0.6168], ["Ga", 0.508, 0.0071, 0.6157], ["Ga", 0.672, 0.3403, 0.6151], ["Ga", 0.8421, 0.6709, 0.6163], ["Ga", 0.8385, 0.1756, 0.6124], ["N", 0.1803, 0.6753, 0.601], ["N", 0.3401, 0.004, 0.6014], ["N", 0.1737, 0.1727, 0.5995], ["N", 0.3443, 0.5098, 0.602], ["N", 0.5099, 0.8413, 0.6021], ["N", 0.5074, 0.343, 0.6012], ["N", 0.6747, 0.6743, 0.6032], ["N", 0.8411, 0.0087, 0.6002], ["N", 0.6692, 0.1732, 0.6001], ["N", 0.8395, 0.5034, 0.6009], ["N", 0.0062, 0.8372, 0.6012], ["N", 0.0104, 0.3413, 0.6012], ["Ga", 0.1692, 0.6682, 0.5585], ["Ga", 0.334, 0.9999, 0.5584], ["Ga", 0.1672, 0.1674, 0.5575], ["Ga", 0.3355, 0.5021, 0.5589], ["Ga", 0.501, 0.834, 0.5591], ["Ga", 0.5013, 0.3353, 0.5584], ["Ga", 0.6677, 0.6676, 0.5594], ["Ga", 0.8338, 0.0003, 0.5579], ["Ga", 0.6661, 0.1673, 0.5579], ["Ga", 0.834, 0.5003, 0.5584], ["Ga", 0.0007, 0.8333, 0.5585], ["Ga", 0.0019, 0.3348, 0.5582], ["N", 0.0, 0.5, 0.5442], ["N", 0.1667, 0.8333, 0.5442], ["N", 0.0, 0.0, 0.5442], ["N", 0.1667, 0.3333, 0.5442], ["N", 0.3333, 0.6667, 0.5442], ["N", 0.3333, 0.1667, 0.5442], ["N", 0.5, 0.5, 0.5442], ["N", 0.6667, 0.8333, 0.5442], ["N", 0.5, 0.0, 0.5442], ["N", 0.6667, 0.3333, 0.5442], ["N", 0.8333, 0.6667, 0.5442], ["N", 0.8333, 0.1667, 0.5442], ["Ga", 0.0, 0.5, 0.5013], ["Ga", 0.1667, 0.8333, 0.5013], ["Ga", 0.0, 0.0, 0.5013], ["Ga", 0.1667, 0.3333, 0.5013], ["Ga", 0.3333, 0.6667, 0.5013], ["Ga", 0.3333, 0.1667, 0.5013], ["Ga", 0.5, 0.5, 0.5013], ["Ga", 0.6667, 0.8333, 0.5013], ["Ga", 0.5, 0.0, 0.5013], ["Ga", 0.6667, 0.3333, 0.5013], ["Ga", 0.8333, 0.6667, 0.5013], ["Ga", 0.8333, 0.1667, 0.5013], ["N", 0.1667, 0.6667, 0.4873], ["N", 0.3333, 1.0, 0.4873], ["N", 0.1667, 0.1667, 0.4873], ["N", 0.3333, 0.5, 0.4873], ["N", 0.5, 0.8333, 0.4873], ["N", 0.5, 0.3333, 0.4873], ["N", 0.6667, 0.6667, 0.4873], ["N", 0.8333, 1.0, 0.4873], ["N", 0.6667, 0.1667, 0.4873], ["N", 0.8333, 0.5, 0.4873], ["N", 0.0, 0.8333, 0.4873], ["N", 1.0, 0.3333, 0.4873], ["Ga", 0.1667, 0.6667, 0.4444], ["Ga", 0.3333, 1.0, 0.4444], ["Ga", 0.1667, 0.1667, 0.4444], ["Ga", 0.3333, 0.5, 0.4444], ["Ga", 0.5, 0.8333, 0.4444], ["Ga", 0.5, 0.3333, 0.4444], ["Ga", 0.6667, 0.6667, 0.4444], ["Ga", 0.8333, 1.0, 0.4444], ["Ga", 0.6667, 0.1667, 0.4444], ["Ga", 0.8333, 0.5, 0.4444], ["Ga", 0.0, 0.8333, 0.4444], ["Ga", 1.0, 0.3333, 0.4444], ["N", 0.0, 0.5, 0.4303], ["N", 0.1667, 0.8333, 0.4303], ["N", 0.0, 0.0, 0.4303], ["N", 0.1667, 0.3333, 0.4303], ["N", 0.3333, 0.6667, 0.4303], ["N", 0.3333, 0.1667, 0.4303], ["N", 0.5, 0.5, 0.4303], ["N", 0.6667, 0.8333, 0.4303], ["N", 0.5, 0.0, 0.4303], ["N", 0.6667, 0.3333, 0.4303], ["N", 0.8333, 0.6667, 0.4303], ["N", 0.8333, 0.1667, 0.4303], ["Ga", 0.0, 0.5, 0.3874], ["Ga", 0.1667, 0.8333, 0.3874], ["Ga", 0.0, 0.0, 0.3874], ["Ga", 0.1667, 0.3333, 0.3874], ["Ga", 0.3333, 0.6667, 0.3874], ["Ga", 0.3333, 0.1667, 0.3874], ["Ga", 0.5, 0.5, 0.3874], ["Ga", 0.6667, 0.8333, 0.3874], ["Ga", 0.5, 0.0, 0.3874], ["Ga", 0.6667, 0.3333, 0.3874], ["Ga", 0.8333, 0.6667, 0.3874], ["Ga", 0.8333, 0.1667, 0.3874], ["N", 0.1667, 0.6667, 0.3734], ["N", 0.3333, 1.0, 0.3734], ["N", 0.1667, 0.1667, 0.3734], ["N", 0.3333, 0.5, 0.3734], ["N", 0.5, 0.8333, 0.3734], ["N", 0.5, 0.3333, 0.3734], ["N", 0.6667, 0.6667, 0.3734], ["N", 0.8333, 1.0, 0.3734], ["N", 0.6667, 0.1667, 0.3734], ["N", 0.8333, 0.5, 0.3734], ["N", 0.0, 0.8333, 0.3734], ["N", 1.0, 0.3333, 0.3734], ["H", 0.3333, 1.0, 0.351], ["H", 0.1667, 0.1667, 0.351], ["H", 0.3333, 0.5, 0.351], ["H", 0.5, 0.8333, 0.351], ["H", 0.6667, 0.6667, 0.351], ["H", 0.6667, 0.1667, 0.351], ["H", 0.8333, 0.5, 0.351], ["H", 0.0, 0.8333, 0.351], ["H", 1.0, 0.3333, 0.351], ["Ga", 0.9947, 0.4923, 0.0012], ["Ga", 0.1609, 0.8284, 0.0034], ["Ga", 0.9902, 0.9922, 0.9994], ["Ga", 0.1601, 0.3253, 0.9987], ["Ga", 0.3263, 0.6584, 0.9997], ["Ga", 0.3253, 0.159, 0.9986], ["Ga", 0.4866, 0.489, 0.9979], ["Ga", 0.661, 0.8267, 0.9979], ["Ga", 0.4959, 0.9922, 0.004], ["Ga", 0.6564, 0.3268, 0.004], ["Ga", 0.8287, 0.6604, 0.9999], ["Ga", 0.8211, 0.1596, 0.9983], ["N", 0.162, 0.6607, 0.0149], ["N", 0.329, 0.996, 0.0148], ["N", 0.1592, 0.1589, 0.0131], ["N", 0.3245, 0.4918, 0.0141], ["N", 0.4949, 0.8238, 0.0142], ["N", 0.4872, 0.3266, 0.0148], ["N", 0.6588, 0.6575, 0.012], ["N", 0.8245, 0.9954, 0.0131], ["N", 0.6611, 0.1608, 0.0158], ["N", 0.8276, 0.4945, 0.0146], ["N", 0.9927, 0.8281, 0.0148], ["N", 0.992, 0.3234, 0.0129], ["Ga", 0.1669, 0.6657, 0.0574], ["Ga", 0.333, 0.0007, 0.0575], ["Ga", 0.166, 0.166, 0.0562], ["Ga", 0.3324, 0.4986, 0.0565], ["Ga", 0.4998, 0.8312, 0.057], ["Ga", 0.4972, 0.3328, 0.0571], ["Ga", 0.6652, 0.6652, 0.0558], ["Ga", 0.832, 0.9996, 0.0562], ["Ga", 0.6673, 0.1661, 0.0579], ["Ga", 0.8333, 0.5002, 0.0573], ["Ga", 0.9986, 0.8331, 0.0573], ["Ga", 0.9992, 0.3314, 0.0563], ["N", 0.0, 0.5, 0.071], ["N", 0.1667, 0.8333, 0.071], ["N", 0.0, 0.0, 0.071], ["N", 0.1667, 0.3333, 0.071], ["N", 0.3333, 0.6667, 0.071], ["N", 0.3333, 0.1667, 0.071], ["N", 0.5, 0.5, 0.071], ["N", 0.6667, 0.8333, 0.071], ["N", 0.5, 0.0, 0.071], ["N", 0.6667, 0.3333, 0.071], ["N", 0.8333, 0.6667, 0.071], ["N", 0.8333, 0.1667, 0.071], ["Ga", 0.0, 0.5, 0.1139], ["Ga", 0.1667, 0.8333, 0.1139], ["Ga", 0.0, 0.0, 0.1139], ["Ga", 0.1667, 0.3333, 0.1139], ["Ga", 0.3333, 0.6667, 0.1139], ["Ga", 0.3333, 0.1667, 0.1139], ["Ga", 0.5, 0.5, 0.1139], ["Ga", 0.6667, 0.8333, 0.1139], ["Ga", 0.5, 0.0, 0.1139], ["Ga", 0.6667, 0.3333, 0.1139], ["Ga", 0.8333, 0.6667, 0.1139], ["Ga", 0.8333, 0.1667, 0.1139], ["N", 0.1667, 0.6667, 0.1279], ["N", 0.3333, 1.0, 0.1279], ["N", 0.1667, 0.1667, 0.1279], ["N", 0.3333, 0.5, 0.1279], ["N", 0.5, 0.8333, 0.1279], ["N", 0.5, 0.3333, 0.1279], ["N", 0.6667, 0.6667, 0.1279], ["N", 0.8333, 1.0, 0.1279], ["N", 0.6667, 0.1667, 0.1279], ["N", 0.8333, 0.5, 0.1279], ["N", 0.0, 0.8333, 0.1279], ["N", 1.0, 0.3333, 0.1279], ["Ga", 0.1667, 0.6667, 0.1708], ["Ga", 0.3333, 1.0, 0.1708], ["Ga", 0.1667, 0.1667, 0.1708], ["Ga", 0.3333, 0.5, 0.1708], ["Ga", 0.5, 0.8333, 0.1708], ["Ga", 0.5, 0.3333, 0.1708], ["Ga", 0.6667, 0.6667, 0.1708], ["Ga", 0.8333, 1.0, 0.1708], ["Ga", 0.6667, 0.1667, 0.1708], ["Ga", 0.8333, 0.5, 0.1708], ["Ga", 0.0, 0.8333, 0.1708], ["Ga", 1.0, 0.3333, 0.1708], ["N", 0.0, 0.5, 0.1849], ["N", 0.1667, 0.8333, 0.1849], ["N", 0.0, 0.0, 0.1849], ["N", 0.1667, 0.3333, 0.1849], ["N", 0.3333, 0.6667, 0.1849], ["N", 0.3333, 0.1667, 0.1849], ["N", 0.5, 0.5, 0.1849], ["N", 0.6667, 0.8333, 0.1849], ["N", 0.5, 0.0, 0.1849], ["N", 0.6667, 0.3333, 0.1849], ["N", 0.8333, 0.6667, 0.1849], ["N", 0.8333, 0.1667, 0.1849], ["Ga", 0.0, 0.5, 0.2278], ["Ga", 0.1667, 0.8333, 0.2278], ["Ga", 0.0, 0.0, 0.2278], ["Ga", 0.1667, 0.3333, 0.2278], ["Ga", 0.3333, 0.6667, 0.2278], ["Ga", 0.3333, 0.1667, 0.2278], ["Ga", 0.5, 0.5, 0.2278], ["Ga", 0.6667, 0.8333, 0.2278], ["Ga", 0.5, 0.0, 0.2278], ["Ga", 0.6667, 0.3333, 0.2278], ["Ga", 0.8333, 0.6667, 0.2278], ["Ga", 0.8333, 0.1667, 0.2278], ["N", 0.1667, 0.6667, 0.2418], ["N", 0.3333, 1.0, 0.2418], ["N", 0.1667, 0.1667, 0.2418], ["N", 0.3333, 0.5, 0.2418], ["N", 0.5, 0.8333, 0.2418], ["N", 0.5, 0.3333, 0.2418], ["N", 0.6667, 0.6667, 0.2418], ["N", 0.8333, 1.0, 0.2418], ["N", 0.6667, 0.1667, 0.2418], ["N", 0.8333, 0.5, 0.2418], ["N", 0.0, 0.8333, 0.2418], ["N", 1.0, 0.3333, 0.2418], ["H", 0.3333, 1.0, 0.2642], ["H", 0.1667, 0.1667, 0.2642], ["H", 0.3333, 0.5, 0.2642], ["H", 0.5, 0.8333, 0.2642], ["H", 0.6667, 0.6667, 0.2642], ["H", 0.6667, 0.1667, 0.2642], ["H", 0.8333, 0.5, 0.2642], ["H", 0.0, 0.8333, 0.2642], ["H", 1.0, 0.3333, 0.2642], ["Al", 0.6241, 0.1627, 0.9466], ["Al", 0.2328, 0.2529, 0.7977], ["O", 0.5595, 0.1518, 0.7676], ["O", 0.5101, 0.4956, 0.6609], ["O", 0.7062, 0.5811, 0.9022], ["O", 0.2141, 0.3554, 0.6545], ["O", 0.6566, 0.7893, 0.8926], ["Sm", 0.6937, 0.6433, 0.7622], ["O", 0.4901, 0.9907, 0.9626], ["O", 0.9235, 0.1834, 0.7523], ["Al", 0.4239, 0.019, 0.8876], ["Sm", 0.4944, 0.7991, 0.9284], ["O", 0.5181, 0.6539, 0.7817], ["O", 0.9632, 0.3688, 0.8733], ["O", 0.7975, 0.8148, 0.8031], ["O", 0.3435, 0.022, 0.7107], ["O", 0.0095, 0.8355, 0.8388], ["O", 0.4349, 0.5905, 0.9117], ["O", 0.6598, 0.3248, 0.6564], ["Sm", 0.7867, 0.6534, 0.8348], ["O", 0.2489, 0.1721, 0.766], ["Al", 0.1012, 0.9445, 0.869], ["O", 0.4474, 0.1484, 0.8616], ["O", 0.3148, 0.2688, 0.7048], ["O", 0.367, 0.273, 0.8216], ["O", 0.0145, 0.9117, 0.9028], ["Sm", 0.4751, 0.1388, 0.8139], ["O", 0.932, 0.806, 0.7546], ["O", 0.8401, 0.5151, 0.8588], ["Sm", 0.8944, 0.0783, 0.6799], ["Al", 0.0154, 0.6653, 0.9493], ["O", 0.8543, 0.6479, 0.6558], ["O", 0.5258, 0.0246, 0.657], ["O", 0.4873, 0.8295, 0.724], ["O", 0.4447, 0.3816, 0.8865], ["O", 0.2929, 0.1105, 0.9581], ["Al", 0.1805, 0.7516, 0.8941], ["O", 0.544, 0.9579, 0.8861], ["O", 0.7823, 0.1713, 0.9579], ["O", 0.7435, 0.0336, 0.7895], ["Sm", 0.9495, 0.3291, 0.9265], ["O", 0.1909, 0.7204, 0.7716], ["O", 0.1709, 0.6813, 0.7042], ["O", 0.3781, 0.6924, 0.6593], ["O", 0.7114, 0.2918, 0.8214], ["Sm", 0.1148, 0.121, 0.9298], ["O", 0.7072, 0.8749, 0.6566], ["O", 0.0495, 0.1201, 0.8068], ["Al", 0.8996, 0.8591, 0.7189], ["O", 0.7729, 0.5587, 0.794], ["O", 0.0336, 0.0462, 0.7137], ["O", 0.7239, 0.2001, 0.7069], ["Sm", 0.581, 0.7408, 0.6897], ["O", 0.4472, 0.4527, 0.9578], ["O", 0.6101, 0.2917, 0.9655], ["Sm", 0.7441, 0.367, 0.7757], ["O", 0.9676, 0.9786, 0.9595], ["Sm", 0.1838, 0.5085, 0.681], ["Al", 0.6733, 0.182, 0.6683], ["Al", 0.4732, 0.6517, 0.8193], ["O", 0.8206, 0.1888, 0.6522], ["O", 0.0195, 0.0268, 0.6532], ["Al", 0.6395, 0.8991, 0.8673], ["O", 0.1928, 0.3972, 0.8476], ["O", 0.2899, 0.5027, 0.7227], ["O", 0.4803, 0.1266, 0.9203], ["Al", 0.0164, 0.6737, 0.674], ["Sm", 0.6997, 0.4989, 0.6878], ["O", 0.6225, 0.4199, 0.7405], ["Sm", 0.3605, 0.8653, 0.6873], ["Sm", 0.68, 0.0323, 0.7427], ["O", 0.2154, 0.658, 0.8688], ["O", 0.1651, 0.823, 0.9622], ["Sm", 0.1442, 0.2722, 0.7342], ["O", 0.6611, 0.8228, 0.9574], ["O", 0.0439, 0.5469, 0.6533], ["Al", 0.8795, 0.393, 0.8393], ["Al", 0.1537, 0.4824, 0.8756], ["O", 0.1917, 0.378, 0.7837], ["Sm", 0.5485, 0.369, 0.9279], ["Al", 0.3606, 0.2493, 0.8604], ["Al", 0.8925, 0.3578, 0.715], ["O", 0.2632, 0.9614, 0.8072], ["O", 0.18, 0.1315, 0.8695], ["Al", 0.3061, 0.4877, 0.94], ["O", 0.01, 0.6473, 0.9101], ["O", 0.8618, 0.6693, 0.9591], ["Al", 0.8305, 0.519, 0.8963], ["O", 0.9522, 0.2848, 0.8182], ["O", 0.8952, 0.5107, 0.7], ["Sm", 0.8171, 0.8068, 0.9288], ["O", 0.3378, 0.1842, 0.6529], ["O", 0.7593, 0.364, 0.9166], ["O", 0.3359, 0.6422, 0.9598], ["O", 0.1713, 0.4582, 0.9125], ["Sm", 0.4259, 0.2031, 0.7376], ["O", 0.3026, 0.6183, 0.8121], ["O", 0.7675, 0.9263, 0.7157], ["Sm", 0.2011, 0.7464, 0.8216], ["Al", 0.9248, 0.1678, 0.7898], ["Sm", 0.3373, 0.6517, 0.7567], ["Al", 0.7275, 0.9143, 0.8151], ["Sm", 0.0562, 0.9332, 0.7927], ["O", 0.012, 0.3115, 0.7007], ["Al", 0.3292, 0.9748, 0.9471], ["O", 0.0068, 0.7975, 0.701], ["O", 0.8001, 0.9986, 0.8492], ["O", 0.0313, 0.5303, 0.8199], ["Sm", 0.0007, 0.1828, 0.8596], ["Sm", 0.1747, 0.0207, 0.6834], ["O", 0.7224, 0.6829, 0.7133], ["Al", 0.1366, 0.4468, 0.8139], ["O", 0.5574, 0.8297, 0.8318], ["O", 0.0026, 0.5091, 0.9611], ["O", 0.1608, 0.3223, 0.9576], ["O", 0.2369, 0.9035, 0.8722], ["Al", 0.547, 0.5807, 0.8854], ["O", 0.928, 0.4356, 0.7502], ["O", 0.5584, 0.5976, 0.8457], ["O", 0.1732, 0.8364, 0.6565], ["Al", 0.3508, 0.334, 0.669], ["O", 0.9661, 0.1563, 0.9066], ["O", 0.3183, 0.8585, 0.918], ["Sm", 0.0311, 0.6678, 0.739]]}, "structure_after_r2scan": {"lattice_angstrom": [[9.567, 5.524, 0.0], [-9.567, 5.524, 0.0], [0.0, 0.0, 45.605]], "sites_fractional": [["Ga", 0.0086, 0.5094, 0.6135], ["Ga", 0.1728, 0.8358, 0.615], ["Ga", 0.0076, 0.0048, 0.6129], ["Ga", 0.1764, 0.3362, 0.614], ["Ga", 0.3461, 0.6761, 0.6162], ["Ga", 0.3405, 0.1722, 0.6124], ["Ga", 0.5085, 0.5076, 0.6165], ["Ga", 0.6777, 0.8458, 0.6161], ["Ga", 0.5083, 0.0072, 0.6147], ["Ga", 0.6715, 0.3398, 0.6138], ["Ga", 0.838, 0.6691, 0.6154], ["Ga", 0.8383, 0.1762, 0.6116], ["N", 0.18, 0.6748, 0.6003], ["N", 0.3392, 0.0031, 0.6012], ["N", 0.1735, 0.1715, 0.5991], ["N", 0.343, 0.5077, 0.6016], ["N", 0.5095, 0.8415, 0.6013], ["N", 0.5072, 0.3432, 0.6004], ["N", 0.6726, 0.6741, 0.6024], ["N", 0.8412, 0.0088, 0.6001], ["N", 0.6694, 0.173, 0.5993], ["N", 0.8388, 0.5035, 0.6002], ["N", 0.005, 0.8347, 0.6009], ["N", 0.0111, 0.3419, 0.601], ["Ga", 0.1692, 0.6683, 0.5582], ["Ga", 0.3339, 0.9997, 0.5583], ["Ga", 0.1672, 0.1674, 0.5573], ["Ga", 0.3352, 0.5017, 0.5587], ["Ga", 0.501, 0.8342, 0.5587], ["Ga", 0.5013, 0.3355, 0.558], ["Ga", 0.6672, 0.6675, 0.5591], ["Ga", 0.8337, 0.0003, 0.5579], ["Ga", 0.6661, 0.1672, 0.5574], ["Ga", 0.8338, 0.5003, 0.558], ["Ga", 0.0005, 0.8329, 0.5583], ["Ga", 0.0022, 0.335, 0.5581], ["N", 0.0, 0.5, 0.5442], ["N", 0.1667, 0.8333, 0.5442], ["N", 0.0, 0.0, 0.5442], ["N", 0.1667, 0.3333, 0.5442], ["N", 0.3333, 0.6667, 0.5442], ["N", 0.3333, 0.1667, 0.5442], ["N", 0.5, 0.5, 0.5442], ["N", 0.6667, 0.8333, 0.5442], ["N", 0.5, 0.0, 0.5442], ["N", 0.6667, 0.3333, 0.5442], ["N", 0.8333, 0.6667, 0.5442], ["N", 0.8333, 0.1667, 0.5442], ["Ga", 0.0, 0.5, 0.5013], ["Ga", 0.1667, 0.8333, 0.5013], ["Ga", 0.0, 0.0, 0.5013], ["Ga", 0.1667, 0.3333, 0.5013], ["Ga", 0.3333, 0.6667, 0.5013], ["Ga", 0.3333, 0.1667, 0.5013], ["Ga", 0.5, 0.5, 0.5013], ["Ga", 0.6667, 0.8333, 0.5013], ["Ga", 0.5, 0.0, 0.5013], ["Ga", 0.6667, 0.3333, 0.5013], ["Ga", 0.8333, 0.6667, 0.5013], ["Ga", 0.8333, 0.1667, 0.5013], ["N", 0.1667, 0.6667, 0.4873], ["N", 0.3333, 1.0, 0.4873], ["N", 0.1667, 0.1667, 0.4873], ["N", 0.3333, 0.5, 0.4873], ["N", 0.5, 0.8333, 0.4873], ["N", 0.5, 0.3333, 0.4873], ["N", 0.6667, 0.6667, 0.4873], ["N", 0.8333, 1.0, 0.4873], ["N", 0.6667, 0.1667, 0.4873], ["N", 0.8333, 0.5, 0.4873], ["N", 0.0, 0.8333, 0.4873], ["N", 1.0, 0.3333, 0.4873], ["Ga", 0.1667, 0.6667, 0.4444], ["Ga", 0.3333, 1.0, 0.4444], ["Ga", 0.1667, 0.1667, 0.4444], ["Ga", 0.3333, 0.5, 0.4444], ["Ga", 0.5, 0.8333, 0.4444], ["Ga", 0.5, 0.3333, 0.4444], ["Ga", 0.6667, 0.6667, 0.4444], ["Ga", 0.8333, 1.0, 0.4444], ["Ga", 0.6667, 0.1667, 0.4444], ["Ga", 0.8333, 0.5, 0.4444], ["Ga", 0.0, 0.8333, 0.4444], ["Ga", 1.0, 0.3333, 0.4444], ["N", 0.0, 0.5, 0.4303], ["N", 0.1667, 0.8333, 0.4303], ["N", 0.0, 0.0, 0.4303], ["N", 0.1667, 0.3333, 0.4303], ["N", 0.3333, 0.6667, 0.4303], ["N", 0.3333, 0.1667, 0.4303], ["N", 0.5, 0.5, 0.4303], ["N", 0.6667, 0.8333, 0.4303], ["N", 0.5, 0.0, 0.4303], ["N", 0.6667, 0.3333, 0.4303], ["N", 0.8333, 0.6667, 0.4303], ["N", 0.8333, 0.1667, 0.4303], ["Ga", 0.0, 0.5, 0.3874], ["Ga", 0.1667, 0.8333, 0.3874], ["Ga", 0.0, 0.0, 0.3874], ["Ga", 0.1667, 0.3333, 0.3874], ["Ga", 0.3333, 0.6667, 0.3874], ["Ga", 0.3333, 0.1667, 0.3874], ["Ga", 0.5, 0.5, 0.3874], ["Ga", 0.6667, 0.8333, 0.3874], ["Ga", 0.5, 0.0, 0.3874], ["Ga", 0.6667, 0.3333, 0.3874], ["Ga", 0.8333, 0.6667, 0.3874], ["Ga", 0.8333, 0.1667, 0.3874], ["N", 0.1667, 0.6667, 0.3734], ["N", 0.3333, 1.0, 0.3734], ["N", 0.1667, 0.1667, 0.3734], ["N", 0.3333, 0.5, 0.3734], ["N", 0.5, 0.8333, 0.3734], ["N", 0.5, 0.3333, 0.3734], ["N", 0.6667, 0.6667, 0.3734], ["N", 0.8333, 1.0, 0.3734], ["N", 0.6667, 0.1667, 0.3734], ["N", 0.8333, 0.5, 0.3734], ["N", 0.0, 0.8333, 0.3734], ["N", 1.0, 0.3333, 0.3734], ["H", 0.3333, 1.0, 0.351], ["H", 0.1667, 0.1667, 0.351], ["H", 0.3333, 0.5, 0.351], ["H", 0.5, 0.8333, 0.351], ["H", 0.6667, 0.6667, 0.351], ["H", 0.6667, 0.1667, 0.351], ["H", 0.8333, 0.5, 0.351], ["H", 0.0, 0.8333, 0.351], ["H", 1.0, 0.3333, 0.351], ["Ga", 0.9947, 0.4932, 0.0017], ["Ga", 0.1584, 0.8269, 0.0051], ["Ga", 0.9936, 0.996, 0.9994], ["Ga", 0.1598, 0.3269, 0.0004], ["Ga", 0.3249, 0.6573, 0.9996], ["Ga", 0.3263, 0.1612, 0.9993], ["Ga", 0.4864, 0.489, 0.9982], ["Ga", 0.6616, 0.8282, 0.9985], ["Ga", 0.4935, 0.9908, 0.006], ["Ga", 0.6584, 0.3293, 0.0049], ["Ga", 0.8276, 0.6625, 0.9997], ["Ga", 0.8211, 0.1591, 0.9992], ["N", 0.1624, 0.6604, 0.0155], ["N", 0.3269, 0.996, 0.0156], ["N", 0.1612, 0.161, 0.014], ["N", 0.3258, 0.4936, 0.0146], ["N", 0.4938, 0.8227, 0.0146], ["N", 0.4883, 0.3276, 0.0151], ["N", 0.6581, 0.658, 0.0122], ["N", 0.8261, 0.996, 0.0135], ["N", 0.6603, 0.1606, 0.0164], ["N", 0.8288, 0.4975, 0.0149], ["N", 0.9915, 0.8294, 0.0151], ["N", 0.9904, 0.3241, 0.0137], ["Ga", 0.1671, 0.6654, 0.0577], ["Ga", 0.3325, 0.0009, 0.058], ["Ga", 0.1661, 0.166, 0.0566], ["Ga", 0.3328, 0.4992, 0.0567], ["Ga", 0.4995, 0.8303, 0.0572], ["Ga", 0.4971, 0.333, 0.0573], ["Ga", 0.6651, 0.6651, 0.0558], ["Ga", 0.8323, 0.9997, 0.0563], ["Ga", 0.6674, 0.1664, 0.0583], ["Ga", 0.8336, 0.501, 0.0574], ["Ga", 0.9979, 0.8333, 0.0574], ["Ga", 0.9988, 0.3316, 0.0567], ["N", 0.0, 0.5, 0.071], ["N", 0.1667, 0.8333, 0.071], ["N", 0.0, 0.0, 0.071], ["N", 0.1667, 0.3333, 0.071], ["N", 0.3333, 0.6667, 0.071], ["N", 0.3333, 0.1667, 0.071], ["N", 0.5, 0.5, 0.071], ["N", 0.6667, 0.8333, 0.071], ["N", 0.5, 0.0, 0.071], ["N", 0.6667, 0.3333, 0.071], ["N", 0.8333, 0.6667, 0.071], ["N", 0.8333, 0.1667, 0.071], ["Ga", 0.0, 0.5, 0.1139], ["Ga", 0.1667, 0.8333, 0.1139], ["Ga", 0.0, 0.0, 0.1139], ["Ga", 0.1667, 0.3333, 0.1139], ["Ga", 0.3333, 0.6667, 0.1139], ["Ga", 0.3333, 0.1667, 0.1139], ["Ga", 0.5, 0.5, 0.1139], ["Ga", 0.6667, 0.8333, 0.1139], ["Ga", 0.5, 0.0, 0.1139], ["Ga", 0.6667, 0.3333, 0.1139], ["Ga", 0.8333, 0.6667, 0.1139], ["Ga", 0.8333, 0.1667, 0.1139], ["N", 0.1667, 0.6667, 0.1279], ["N", 0.3333, 1.0, 0.1279], ["N", 0.1667, 0.1667, 0.1279], ["N", 0.3333, 0.5, 0.1279], ["N", 0.5, 0.8333, 0.1279], ["N", 0.5, 0.3333, 0.1279], ["N", 0.6667, 0.6667, 0.1279], ["N", 0.8333, 1.0, 0.1279], ["N", 0.6667, 0.1667, 0.1279], ["N", 0.8333, 0.5, 0.1279], ["N", 0.0, 0.8333, 0.1279], ["N", 1.0, 0.3333, 0.1279], ["Ga", 0.1667, 0.6667, 0.1708], ["Ga", 0.3333, 1.0, 0.1708], ["Ga", 0.1667, 0.1667, 0.1708], ["Ga", 0.3333, 0.5, 0.1708], ["Ga", 0.5, 0.8333, 0.1708], ["Ga", 0.5, 0.3333, 0.1708], ["Ga", 0.6667, 0.6667, 0.1708], ["Ga", 0.8333, 1.0, 0.1708], ["Ga", 0.6667, 0.1667, 0.1708], ["Ga", 0.8333, 0.5, 0.1708], ["Ga", 0.0, 0.8333, 0.1708], ["Ga", 1.0, 0.3333, 0.1708], ["N", 0.0, 0.5, 0.1849], ["N", 0.1667, 0.8333, 0.1849], ["N", 0.0, 0.0, 0.1849], ["N", 0.1667, 0.3333, 0.1849], ["N", 0.3333, 0.6667, 0.1849], ["N", 0.3333, 0.1667, 0.1849], ["N", 0.5, 0.5, 0.1849], ["N", 0.6667, 0.8333, 0.1849], ["N", 0.5, 0.0, 0.1849], ["N", 0.6667, 0.3333, 0.1849], ["N", 0.8333, 0.6667, 0.1849], ["N", 0.8333, 0.1667, 0.1849], ["Ga", 0.0, 0.5, 0.2278], ["Ga", 0.1667, 0.8333, 0.2278], ["Ga", 0.0, 0.0, 0.2278], ["Ga", 0.1667, 0.3333, 0.2278], ["Ga", 0.3333, 0.6667, 0.2278], ["Ga", 0.3333, 0.1667, 0.2278], ["Ga", 0.5, 0.5, 0.2278], ["Ga", 0.6667, 0.8333, 0.2278], ["Ga", 0.5, 0.0, 0.2278], ["Ga", 0.6667, 0.3333, 0.2278], ["Ga", 0.8333, 0.6667, 0.2278], ["Ga", 0.8333, 0.1667, 0.2278], ["N", 0.1667, 0.6667, 0.2418], ["N", 0.3333, 1.0, 0.2418], ["N", 0.1667, 0.1667, 0.2418], ["N", 0.3333, 0.5, 0.2418], ["N", 0.5, 0.8333, 0.2418], ["N", 0.5, 0.3333, 0.2418], ["N", 0.6667, 0.6667, 0.2418], ["N", 0.8333, 1.0, 0.2418], ["N", 0.6667, 0.1667, 0.2418], ["N", 0.8333, 0.5, 0.2418], ["N", 0.0, 0.8333, 0.2418], ["N", 1.0, 0.3333, 0.2418], ["H", 0.3333, 1.0, 0.2642], ["H", 0.1667, 0.1667, 0.2642], ["H", 0.3333, 0.5, 0.2642], ["H", 0.5, 0.8333, 0.2642], ["H", 0.6667, 0.6667, 0.2642], ["H", 0.6667, 0.1667, 0.2642], ["H", 0.8333, 0.5, 0.2642], ["H", 0.0, 0.8333, 0.2642], ["H", 1.0, 0.3333, 0.2642], ["Al", 0.6168, 0.1533, 0.9506], ["Al", 0.2365, 0.2578, 0.7994], ["O", 0.5764, 0.1577, 0.7707], ["O", 0.5078, 0.4962, 0.6597], ["O", 0.7173, 0.5985, 0.8981], ["O", 0.2091, 0.345, 0.6544], ["O", 0.6483, 0.7925, 0.8923], ["Sm", 0.6904, 0.6425, 0.7631], ["O", 0.4801, 0.9868, 0.9648], ["O", 0.9262, 0.1758, 0.7535], ["Al", 0.428, 0.0281, 0.8899], ["Sm", 0.4931, 0.8052, 0.9286], ["O", 0.5157, 0.6664, 0.7816], ["O", 0.9782, 0.3734, 0.8746], ["O", 0.7955, 0.8172, 0.8024], ["O", 0.3509, 0.0215, 0.7133], ["O", 0.0183, 0.8508, 0.8387], ["O", 0.4318, 0.5933, 0.9124], ["O", 0.6596, 0.324, 0.6544], ["Sm", 0.7889, 0.6671, 0.8376], ["O", 0.2468, 0.1704, 0.7679], ["Al", 0.116, 0.9543, 0.8685], ["O", 0.4437, 0.1592, 0.8659], ["O", 0.3317, 0.2731, 0.7046], ["O", 0.3752, 0.28, 0.822], ["O", 0.0365, 0.9208, 0.9028], ["Sm", 0.4906, 0.1379, 0.8182], ["O", 0.9287, 0.8079, 0.7538], ["O", 0.8795, 0.5457, 0.8594], ["Sm", 0.8938, 0.0754, 0.6788], ["Al", 0.0108, 0.6666, 0.9504], ["O", 0.8396, 0.6451, 0.6549], ["O", 0.5289, 0.0279, 0.6556], ["O", 0.4931, 0.8315, 0.7239], ["O", 0.4483, 0.395, 0.8864], ["O", 0.3007, 0.1152, 0.9588], ["Al", 0.1862, 0.7589, 0.8951], ["O", 0.5386, 0.9609, 0.884], ["O", 0.7775, 0.1644, 0.959], ["O", 0.7447, 0.0413, 0.7914], ["Sm", 0.9467, 0.3258, 0.9272], ["O", 0.1818, 0.7394, 0.7743], ["O", 0.1949, 0.6796, 0.7115], ["O", 0.3752, 0.6896, 0.6571], ["O", 0.7229, 0.3002, 0.8282], ["Sm", 0.1339, 0.1474, 0.9277], ["O", 0.7018, 0.8743, 0.6557], ["O", 0.0545, 0.1246, 0.8085], ["Al", 0.8984, 0.8571, 0.7184], ["O", 0.7771, 0.5619, 0.7965], ["O", 0.0368, 0.0443, 0.714], ["O", 0.7207, 0.2068, 0.7058], ["Sm", 0.5757, 0.7284, 0.6896], ["O", 0.4462, 0.4508, 0.9583], ["O", 0.6218, 0.2976, 0.9664], ["Sm", 0.77, 0.372, 0.7804], ["O", 0.9852, 0.9956, 0.9598], ["Sm", 0.1797, 0.5084, 0.6802], ["Al", 0.6747, 0.1844, 0.667], ["Al", 0.4668, 0.657, 0.8187], ["O", 0.8234, 0.1956, 0.6511], ["O", 0.0203, 0.0188, 0.6522], ["Al", 0.6311, 0.8981, 0.8662], ["O", 0.1998, 0.397, 0.8461], ["O", 0.3076, 0.5061, 0.7205], ["O", 0.5086, 0.1404, 0.9208], ["Al", 0.9984, 0.6733, 0.6713], ["Sm", 0.6862, 0.4806, 0.69], ["O", 0.639, 0.4206, 0.7419], ["Sm", 0.3657, 0.865, 0.6872], ["Sm", 0.6816, 0.0344, 0.7435], ["O", 0.2264, 0.6515, 0.8753], ["O", 0.1612, 0.8195, 0.964], ["Sm", 0.1501, 0.2751, 0.7345], ["O", 0.6624, 0.8298, 0.9584], ["O", 0.0381, 0.5527, 0.6522], ["Al", 0.8944, 0.405, 0.8425], ["Al", 0.1718, 0.4751, 0.8769], ["O", 0.1961, 0.3807, 0.7837], ["Sm", 0.5669, 0.3775, 0.9264], ["Al", 0.364, 0.2631, 0.8608], ["Al", 0.8916, 0.3585, 0.714], ["O", 0.277, 0.9722, 0.8086], ["O", 0.1864, 0.1403, 0.8705], ["Al", 0.3105, 0.4836, 0.9409], ["O", 0.0201, 0.6611, 0.9117], ["O", 0.8588, 0.6743, 0.959], ["Al", 0.8484, 0.5445, 0.896], ["O", 0.9536, 0.2855, 0.8182], ["O", 0.9016, 0.5129, 0.6985], ["Sm", 0.8307, 0.8367, 0.9272], ["O", 0.3446, 0.1885, 0.6519], ["O", 0.78, 0.3917, 0.9156], ["O", 0.3267, 0.6371, 0.9594], ["O", 0.1795, 0.4002, 0.9102], ["Sm", 0.435, 0.2036, 0.7411], ["O", 0.2963, 0.6192, 0.8121], ["O", 0.7689, 0.9203, 0.7155], ["Sm", 0.199, 0.7515, 0.8243], ["Al", 0.9282, 0.1652, 0.791], ["Sm", 0.3261, 0.6588, 0.7544], ["Al", 0.7201, 0.9107, 0.8143], ["Sm", 0.071, 0.9403, 0.7907], ["O", 0.008, 0.3075, 0.7007], ["Al", 0.3178, 0.9686, 0.9506], ["O", 0.0061, 0.7951, 0.6998], ["O", 0.7937, 0.9855, 0.8488], ["O", 0.029, 0.5263, 0.8179], ["Sm", 0.9959, 0.1755, 0.8599], ["Sm", 0.1826, 0.0237, 0.6835], ["O", 0.7275, 0.6788, 0.7129], ["Al", 0.1372, 0.4468, 0.8136], ["O", 0.5485, 0.8363, 0.8306], ["O", 0.0027, 0.5122, 0.9617], ["O", 0.1588, 0.33, 0.9602], ["O", 0.2431, 0.9004, 0.8702], ["Al", 0.5458, 0.59, 0.8855], ["O", 0.9411, 0.4331, 0.7489], ["O", 0.5491, 0.6066, 0.8459], ["O", 0.1684, 0.8296, 0.6562], ["Al", 0.3526, 0.3346, 0.6685], ["O", 0.9369, 0.1235, 0.9083], ["O", 0.3186, 0.8798, 0.9186], ["Sm", 0.0242, 0.6675, 0.7394]]}, "definitions": "The barrier for holes is the channel's valence edge less the insulator's, and that for electrons is the insulator's conduction edge less the channel's. By our own rule, the glass's valence edge passes over one filled level for every 20 anions, which in oxides usually puts it 0.2 to 0.7 eV under the highest, and with nitrogen can put it further. Its conduction edge passes over up to as many empty levels that are spread over fewer than ten atoms.", "run_times": ["r²SCAN and HSE06 on the channel's crystal in our DFT code (4 atoms): 11 s on 16 vCPUs (Intel Xeon).", "melt, quench and vibrations of the glass with PET-MAD, 6 runs (105 atoms): 2,243 to 2,611 s each on 4 vCPUs (AMD EPYC).", "r²SCAN relaxation of the glass in our DFT code, 6 runs (105 atoms): 200 to 678 s each on 16 vCPUs (AMD EPYC, Intel Xeon).", "levels of the glass in our DFT code, once with HSE06 and twice with dielectric-dependent PBE0, 6 runs (105 atoms): 163 to 250 s each on 16 vCPUs (AMD EPYC).", "melt and quench of the insulator on the channel with PET-MAD, 10 runs (292 atoms): 1,273 to 4,472 s each on 16 vCPUs (AMD EPYC).", "r²SCAN relaxation of the stack in our DFT code, 10 runs (382 atoms): 460 to 1,142 s each on 16 vCPUs (AMD EPYC, Intel Xeon)."]}